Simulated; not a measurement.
{"property": "how strain changes a hop's barrier", "host": "zinc-blende AlAs", "formula": "AlAs", "defect": "an interstitial B", "symbol": "B_i", "method": "Plane-wave PAW DFT, in a supercell of 256 sites with one k-point away from Γ, Gaussian smearing of 0.01 eV and no symmetry, at 0 K and without vibrations, dispersion or spin–orbit coupling. The starts are the lowest form and the highest saddle of the lowest path for long-range travel that a search with elastic bands had found in r²SCAN, without strain and with an older build. r²SCAN relaxed the atoms to 0.005 eV/Å without strain, and to 0.01 at each strain of the series. The saddle, to twice those forces, came from a minimum-mode search that tested its curvature and order once but not its ends, and was mostly followed by relaxations across that mode and our own Newton steps along it. HSE06 and PBEsol each moved the atoms again, without strain. Each method has its own lattice and elastic constants, and its cutoff's middle is 450 eV in r²SCAN, 390 eV in HSE06 and 390 eV in PBEsol. Each relaxed cell was searched for lower electronic states. A strained one starts from the unstrained structure and magnetic order, so another form may come lower under strain. Dipoles come from the stress less the perfect supercell's, averaged over the defect's own symmetry. Charged formation energies have Kumagai and Oba's correction, with r²SCAN's static permittivity and its slope in the strain. Their dipoles take the band edge's own slope, in place of the program's estimated offset. A barrier is a plain difference of energies.", "known_error": "This kind missed its check against measurements. The main methods missed five measured migration volumes, all small, by 93% of their mean size on average. Only one was in a host with a gap, germanium, where r²SCAN has the right sign but over twice the size. No saddle's anisotropy was checked. A migration volume can depend on the supercell's size, mostly in oxides and Ge. In r²SCAN a larger supercell changed 13 of 77 migration volumes by over 10% and 0.5 Å³, with a median of 19% among those. Ten of them were among the 32 in oxides, and two among the five in Ge.", "definitions": "Strain and stress are positive in tension. The conventional cell's a lies along x and its b in the plane of x and y, and tensors are listed as xx, yy, zz, yz, xz and xy. The elastic dipole is minus the formation energy's slope in the strain, with the atoms' chemical potentials fixed. The relaxation volume is that energy's slope in the pressure, where 1 Å³ is 6.24 meV/GPa. It's the crystal's change of volume at a fixed number of sites. An atom's listed neighbours are only its nearest, and may leave out bonds that are over about a tenth longer. A charged defect's values depend on where its electrons go, and have the Fermi level tied to the valence band's top unless they name the conduction band. Where a strain splits either edge, dipoles and slopes take its mean. The barrier is the saddle's energy over the lowest form's, which needn't lie beside it, and leaves out the defect's formation. The migration dipole is the saddle's less the mean over the lowest form's orientations, and a positive migration volume means that pressure raises the barrier. Under biaxial strain the crystal is a film on the named plane with a free face, and under uniaxial stress a bar along the named direction with free sides, both by linear elasticity. Slopes are for the printed orientation under each equivalent plane or direction. The series takes at each sign the one that lowers the energy most, as if the defect could turn, and does so for the form and the saddle separately, so it gives the easiest copy of this hop, which needn't be enough for long-range travel. The barrier's slopes hold only while a strain splits the lowest form's orientations by less than kT.", "notes": ["Another saddle on the path lay within 0.15 eV of this one, and could become the highest under strain.", "Another form lay within 0.15 eV of the lowest, and could fall below it under strain.", "This charge needn't be the stable one at a given Fermi level."], "host_crystal": {"space_group": "F-43m", "a_b_c_Å": {"r²SCAN": [5.679, 5.679, 5.679], "HSE06": [5.683, 5.683, 5.683], "PBEsol": [5.674, 5.674, 5.674]}, "volume_per_atom_Å3": {"r²SCAN": 22.89, "HSE06": 22.94, "PBEsol": 22.84}, "bulk_modulus_GPa": {"r²SCAN": 76, "HSE06": 76, "PBEsol": 72}, "elastic_constants_in_r²SCAN_GPa": {"C11": 116, "C12": 55, "C44": 58}, "band_gap_eV": {"r²SCAN": 1.81, "HSE06": 2.09, "PBEsol": 1.34}, "gap_under_pressure_meV_per_GPa": {"r²SCAN": -19.6, "HSE06": -21.4, "PBEsol": -23.3}}, "lowest_form": {"charge": 1, "net_spin_μB": 0, "structure_in_r²SCAN": {"point_group_within_0.04_Å": "3m", "in_words": "One B has 1 As at 1.84 Å and 1 Al at 2.02 Å, and lies 0.93 Å from a site of As, which in the perfect crystal has 4 neighbours at a mean 2.46 Å. One As has 1 B at 1.84 Å and 3 Al at 2.53 Å, and lies 0.91 Å from a site of As, which in the perfect crystal has 4 neighbours at a mean 2.46 Å. The host's other largest moves are Al by 0.50 Å.", "nearest_atoms_Å": ["As 0.53 0.53 -0.53", "B -0.53 -0.53 0.53", "Al -1.70 -1.70 1.70", "Al 1.60 1.60 1.51", "Al 1.60 -1.50 -1.60", "Al -1.50 1.60 -1.60"]}, "Bader_charges_and_volumes_in_r²SCAN": "B -0.53 e and 19.7 Å³; As -1.21 e and 30.4 Å³; the perfect host's Al +2.11 e and 7.2 Å³; the perfect host's As -2.11 e and 38.6 Å³", "elastic_dipole_eV": {"r²SCAN": [9.2, 9.2, 9.2, -2.9, -2.9, 2.9], "HSE06": [9.1, 9.1, 9.1, -2.7, -2.7, 2.7], "PBEsol": [7.9, 7.9, 7.9, -2.0, -2.0, 2.0]}, "relaxation_volume_Å3": {"r²SCAN": 19.6, "HSE06": 19.3, "PBEsol": 17.6}, "relaxation_volume_with_the_Fermi_level_at_the_conduction_band_Å3": {"r²SCAN": 16.4, "HSE06": 15.9, "PBEsol": 13.9}}, "saddle": {"charge": 1, "net_spin_μB": 0, "structure_in_r²SCAN": {"point_group_within_0.04_Å": "mm2", "in_words": "One B lies between the sites, with 1 As at 2.02 Å and 2 Al at 2.21 Å.", "nearest_atoms_Å": ["B 0.00 0.00 0.00", "As -2.02 0.00 0.00", "Al -0.30 1.55 1.55", "Al -0.30 -1.55 -1.55"]}, "Bader_charges_and_volumes_in_r²SCAN": "B -0.70 e and 16.2 Å³", "elastic_dipole_eV": {"r²SCAN": [3.6, 4.8, 4.8, -0.3, 0.0, 0.0], "HSE06": [3.5, 4.9, 4.9, -0.3, 0.0, 0.0], "PBEsol": [4.8, 5.1, 5.1, -0.9, 0.0, 0.0]}, "relaxation_volume_Å3": {"r²SCAN": 9.3, "HSE06": 9.4, "PBEsol": 11.0}, "relaxation_volume_with_the_Fermi_level_at_the_conduction_band_Å3": {"r²SCAN": 6.2, "HSE06": 6.0, "PBEsol": 7.3}}, "hop": {"largest_moves_between_its_ends": "B by (1.4, -0.4, 0.2) Å and As by (0.8, -0.1, 0.0) Å", "barrier_eV": {"r²SCAN": 0.34, "HSE06": 0.41, "PBEsol": 0.13}, "migration_dipole_eV": {"r²SCAN": [-5.6, -4.4, -4.4, -0.3, 0.0, 0.0], "HSE06": [-5.6, -4.2, -4.2, -0.3, 0.0, 0.0], "PBEsol": [-3.1, -2.9, -2.9, -0.9, 0.0, 0.0]}, "migration_volume_Å3": {"r²SCAN": -10.3, "HSE06": -9.9, "PBEsol": -6.6}, "slopes_of_the_barrier": {"meV_per_%_of_biaxial_strain": {"(0 0 1), (0 1 0)": {"r²SCAN": 59, "HSE06": 58, "PBEsol": 31}, "(1 0 0)": {"r²SCAN": 36, "HSE06": 31, "PBEsol": 26}}, "meV_per_%_of_strain_under_uniaxial_stress": {"[1 1 0], [1 -1 0], [1 0 -1], [1 0 1]": {"r²SCAN": 29, "HSE06": 28, "PBEsol": 15}, "[0 1 1]": {"r²SCAN": 21, "HSE06": 18, "PBEsol": 22}, "[0 1 -1]": {"r²SCAN": 14, "HSE06": 12, "PBEsol": 3}}}, "classical_rates_with_an_assumed_prefactor_of_1e13_per_s": {"at_400_°C": "A method's barrier is under 3 kT, so such a rate doesn't apply."}}, "agreement_of_the_methods": "Each of the defect's volumes and slopes has 3 methods. Of the 10 that aren't close to zero, they agree on every sign, and their range is a median 23% of the largest size. With r²SCAN in a supercell of 512 sites with its own shape and k-point, the migration volume is -10.2 Å³ against -10.3, which differs by 0% of the host's volume per atom. Its dipole's components change by up to 0.0 eV and its principal values by 0.0, of at most 5.6. The barrier there is 0.34 eV again.", "series_in_r²SCAN": {"hydrostatic_pressure": {"volume_change_%": [-1.5, 0.0, 1.5], "pressure_GPa": [1.17, 0.0, -1.1], "lowest_form": {"mean_distance_from_B_to_its_1_nearest_As_Å": [1.843, 1.845, 1.847]}, "saddle": {"mean_distance_from_B_to_its_1_nearest_As_Å": [1.991, 2.02, 2.05]}, "barrier_eV": [0.267, 0.337, 0.412]}, "biaxial_strain_on_(0 0 1)_unless_another_is_named": {"strain_%": [-2.0, -1.0, 0.0, 1.0, 2.0], "stress_GPa": [-2.55, -1.23, 0.0, 1.15, 2.24], "volume_change_per_unit_strain": 1.05, "lowest_form": {"mean_distance_from_B_to_its_1_nearest_As_Å": [1.842, 1.844, 1.845, 1.847, 1.848]}, "saddle": {"plane": ["(0 0 1)", "(0 0 1)", null, "(1 0 0)", "(1 0 0)"], "mean_distance_from_B_to_its_1_nearest_As_Å": [1.965, 1.991, 2.02, 2.016, 2.014]}, "barrier_eV": [0.248, 0.285, 0.337, 0.376, 0.421]}, "uniaxial_stress_along_[1 1 0]_unless_another_is_named": {"strain_%": [-1.0, 0.0, 1.0], "stress_GPa": [-1.2, 0.0, 1.15], "volume_change_per_unit_strain": 0.52, "lowest_form": {"direction": ["[1 -1 0]", null, "[1 1 0]"], "mean_distance_from_B_to_its_1_nearest_As_Å": [1.845, 1.845, 1.847]}, "saddle": {"direction": ["[1 1 0]", null, "[0 1 -1]"], "mean_distance_from_B_to_its_1_nearest_As_Å": [2.003, 2.02, 2.032]}, "barrier_eV": [0.335, 0.337, 0.384]}}, "run_times": ["r²SCAN relaxation and search for lower states of the perfect supercell, in the DFT code, 2 runs (256 to 512 atoms): 180 to 805 s each on 32 vCPUs (AMD EPYC).", "r²SCAN relaxation and search for lower states, in the DFT code, 2 runs (257 to 513 atoms): 606 to 1,351 s each on 32 vCPUs (Intel Xeon).", "r²SCAN relaxations and searches for lower states under strain of the perfect supercell, in the DFT code, 6 runs (256 atoms): 453 to 1,058 s each on 32 vCPUs (AMD EPYC, Intel Xeon).", "r²SCAN relaxations and searches for lower states under strain, in the DFT code (257 atoms): 3,117 s on 32 vCPUs (Intel Xeon).", "r²SCAN saddle search and search for lower states, in the DFT code, 2 runs (257 to 513 atoms): 1,033 to 2,457 s each on 32 vCPUs (AMD EPYC, Intel Xeon).", "r²SCAN saddle searches and searches for lower states under strain, in the DFT code (257 atoms): 2,933 s on 32 vCPUs (AMD EPYC).", "HSE06 relaxation and search for lower states of the perfect supercell, in the DFT code (256 atoms): 62 s on one H200.", "HSE06 relaxation and search for lower states, in the DFT code (257 atoms): 64 s on one H200.", "HSE06 saddle search and search for lower states, in the DFT code (257 atoms): 79 s on one H200.", "PBEsol relaxation and search for lower states of the perfect supercell, in the DFT code (256 atoms): 256 s on 16 vCPUs (AMD EPYC).", "PBEsol relaxation and search for lower states, in the DFT code (257 atoms): 258 s on 16 vCPUs (Intel Xeon).", "PBEsol saddle search and search for lower states, in the DFT code (257 atoms): 543 s on 16 vCPUs (Intel Xeon)."]}